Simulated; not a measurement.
{"formula": "GaAlF6", "space_group": "R-3", "property": "point defect", "of": {"defect": "S on F's site"}, "method": {"name": "HSE06 supercell at one k-point, with the atoms held where r²SCAN left them after a search in PBEsol, and corrected for its size", "program": "VASP 6.6.1, with our DFT code for the band gap and the permittivities, and pydefect 0.10.1 for the correction"}, "notes": ["Charges from +3 to −1 were calculated, in a supercell of 64 atoms whose images lie 9.8 Å apart. There, at one mean-value k-point, away from Γ, VASP relaxed 16 defect structures with PBEsol, and then, with r²SCAN, the best at each charge that the defect held. A relaxation stops, often at its first step in the second functional, once it is predicted to gain under 4 meV more in the first or 8 meV in the second, and that gain is counted. One that runs out of steps may have up to 50 meV left. The size correction (after Kumagai and Oba) uses a static permittivity of 5.2 to 5.7 by axis.", "The remaining notes are on the crystal's structure and ground state.", "The gap of a halide in r²SCAN is typically 25 to 35% too narrow, by our tests."], "caution": "Some of these results are doubtful; see the notes after them.", "values": {"host_band_gap_eV": 8.92, "stable_charges": [3, 1, 0, -1], "further_charges_may_be_stable": true, "transition_levels": [{"charges": "+3/+1", "above_valence_band_eV": 2.96, "below_conduction_band_eV": 5.97}, {"charges": "+1/0", "above_valence_band_eV": 3.96, "below_conduction_band_eV": 4.97}, {"charges": "0/-1", "above_valence_band_eV": 5.99, "below_conduction_band_eV": 2.93}]}, "structure": {"cell": {"a": 4.903, "c": 12.792}, "sites": [["Ga", "3a", 0, 0, 0], ["Al", "3b", 0, 0, 0.5], ["F", "18f", 0.0082, 0.3986, 0.2481]], "relaxed_in": "r²SCAN", "starting_structure": "a calculated one from the Alexandria database"}, "ground_state": {"method": "r²SCAN", "program": "our DFT code", "energy_above_hull_meV_per_atom": 4, "magnetic_order": "none"}, "notes_on_the_results": {"notes": ["VASP then ran HSE06 on five of the defect's structures and on the perfect cell, with the atoms held. Those are the states that were stable in r²SCAN or might become so, and the hybrid hasn't tested any other charge. The valence-band top is the perfect cell's highest level, moved by r²SCAN's step from its k-point to the true top, and the gap of 8.9 eV is HSE06's by our DFT code.", "As the Fermi level rises through the gap, the defect's charge goes from +3 to +1, then 0, then −1. (+3/+1) lies 2.96 eV above the valence-band top and 5.97 eV below the conduction-band bottom. It takes more than one electron at once (negative U), and there the charge +2 lies 0.60 eV higher. (+1/0) lies 3.96 eV above the valence-band top and 4.97 eV below the conduction-band bottom. (0/−1) lies 5.99 eV above the valence-band top and 2.93 eV below the conduction-band bottom.", "Counting from the valence-band top, the study from r²SCAN's energies, in the same gap, has (+3/+1) at 2.80 eV; (+1/0) at 3.74 eV; (0/−1) at 6.04 eV.", "At a charge of −1, it has 1 Ga at 2.11 Å and 1 Al at 2.18 Å, where F had 1 Al at 1.81 Å and 1 Ga at 1.89 Å, and lies 0.7 Å off the site. At a charge of 0, with one unpaired electron and 83% of the atoms' spin on one S, it has 1 Ga at 2.20 Å, 1 Al at 2.27 Å and 2 F at 2.67 Å, where F had 1 Al at 1.81 Å and 1 Ga at 1.89 Å, and lies 0.6 Å off the site. At a charge of +1, it has 1 F at 1.77 Å, where F had 1 Al at 1.81 Å and 1 Ga at 1.89 Å (of which 1 Ga is now 2.31 Å away and 1 Al is now 2.41 Å away), and lies 0.8 Å off the site. At a charge of +3, it has 2 F at 1.58 Å, where F had 1 Al at 1.81 Å and 1 Ga at 1.89 Å (of which 1 Ga is now 2.70 Å away and 1 Al is now 2.60 Å away), and lies 0.9 Å off the site, and one Al atom has moved 1.6 Å away from the defect's site.", "At a charge of +3, HSE06 leaves a force of 0.9 eV/Å, net of any in the perfect cell, on an atom, so that state might gain up to some tenths of an eV by relaxing.", "No charge more positive than +3 was calculated, though it may reach one, so a level may be missing. Only the nearest neighbours are listed, so longer bonds may be left out.", "HSE06 often makes so wide a gap too narrow, by a few tenths of an eV or, in the widest, by over 2 eV, so levels may lie further from one edge or both than is given, and one just inside the true gap may be missed."], "on_the_method": {"known_error": "Only two deep acceptors' levels were checked, which were 0.06 and 0.13 eV deeper than measured."}}, "run_times": {"this_property": ["Our DFT code, r²SCAN single point (8 atoms, 100 k-points): 5 s on 4 vCPUs (AMD EPYC).", "Our DFT code, HSE06 single point with band energies (8 atoms, 4×4×4 k-mesh, bands at 1 k-point): 15 s on 16 vCPUs (AMD EPYC).", "Our DFT code, r²SCAN single point with band energies (8 atoms, 6×6×6 k-mesh, bands at 4 k-points): 6 s on 4 vCPUs (AMD EPYC).", "Our DFT code, r²SCAN DFPT Γ-point phonons, permittivity and Born charges with their ground state (8 atoms, 100 k-points, further k-points of its own for the field's response): 11 s on 16 vCPUs (AMD EPYC).", "pydefect, finite-size charge corrections, 21 runs: 2 s each on 4 vCPUs, summing to 42 s.", "Its runs, timed or not, include those on the perfect crystal, and the semilocal search for the defect's structures."]}}